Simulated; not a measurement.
{"formula": "Ca2LaAgSe4", "space_group": "P2/m", "property": "infrared spectrum", "method": {"name": "r²SCAN+rVV10, from the harmonic vibrations at Γ and the Born charges, with the response to a field in r²SCAN", "program": "dft", "known_error": "In our tests of r²SCAN on 200 measured infrared and Raman lines of 41 crystals, half of the frequencies were within 1.6% and nine in ten within 7%, soft ones worst, but no intensity was compared with a measurement."}, "notes": ["By symmetry, the optical modes are 4Ag + 2Bg, seen in Raman spectra alone; and 5Au + 10Bu, seen in infrared spectra alone.", "Only a few kinds of bond are examined in naming a mode's motion, so it may also stretch others.", "The lines are at their harmonic, transverse frequencies. Stability away from Γ wasn't calculated. Intensities are areas, averaged over directions and for a mole of the formula as it's written. A relative one has the largest as 100, and is null where symmetry forbids the line. Brackets give the direction of the field that is absorbed. Only the main shares of the kinetic energy are given.", "The remaining notes are on the crystal's structure and ground state.", "r²SCAN+rVV10 puts Cu's and Ag's filled d levels too high, so such a compound's gap is typically 0.6 to 1.1 eV too narrow, and can close."], "caution": "Some of these results are doubtful; see the notes after them.", "structure": {"cell": {"a": 7.123, "b": 4.244, "c": 7.33, "beta": 109.55}, "sites": [["Ag", "1a", 0, 0, 0], ["Ca", "1f", 0, 0.5, 0.5], ["Ca", "1g", 0.5, 0, 0.5], ["La", "1e", 0.5, 0.5, 0], ["Se", "2m", 0.2476, 0, 0.744], ["Se", "2n", 0.2478, 0.5, 0.251]], "relaxed_in": "r²SCAN+rVV10", "starting_structure": "a calculated one from the Alexandria database"}, "values": {"infrared_active_lines": 15, "strongest_line_cm-1": 178, "its_intensity_km_per_mol": 564, "total_intensity_km_per_mol": 2311, "highest_polar_longitudinal_frequency_cm-1": 266, "lines": [{"frequency_cm-1": 12, "symmetry": "Au (∥ b)", "relative_intensity": 3, "raman_active": false, "kinetic_energy": "Ag 81%"}, {"frequency_cm-1": 23, "symmetry": "Bu (⊥ b)", "relative_intensity": 4, "raman_active": false, "kinetic_energy": "Ag 79%"}, {"frequency_cm-1": 37, "symmetry": "Bu (⊥ b)", "relative_intensity": 1, "raman_active": false, "kinetic_energy": "Ag 79%"}, {"frequency_cm-1": 66, "symmetry": "Bu (⊥ b)", "relative_intensity": 10, "raman_active": false, "kinetic_energy": "Se 54%, La 26%, Ca 16%"}, {"frequency_cm-1": 76, "symmetry": "Au (∥ b)", "relative_intensity": 13, "raman_active": false, "kinetic_energy": "Se 63%, La 24%"}, {"frequency_cm-1": 89, "symmetry": "Bg", "relative_intensity": null, "raman_active": true, "kinetic_energy": "Se 100%"}, {"frequency_cm-1": 94, "symmetry": "Ag", "relative_intensity": null, "raman_active": true, "kinetic_energy": "Se 100%"}, {"frequency_cm-1": 100, "symmetry": "Bu (⊥ b)", "relative_intensity": 26, "raman_active": false, "kinetic_energy": "Se 62%, La 26%"}, {"frequency_cm-1": 119, "symmetry": "Au (∥ b)", "relative_intensity": 10, "raman_active": false, "kinetic_energy": "La 43%, Ca 29%, Se 28%", "motion": "stretches La–Se"}, {"frequency_cm-1": 136, "symmetry": "Bu (⊥ b)", "relative_intensity": 23, "raman_active": false, "kinetic_energy": "Ca 43%, Se 38%, La 19%"}, {"frequency_cm-1": 139, "symmetry": "Ag", "relative_intensity": null, "raman_active": true, "kinetic_energy": "Se 100%", "motion": "stretches La–Se"}, {"frequency_cm-1": 141, "symmetry": "Bg", "relative_intensity": null, "raman_active": true, "kinetic_energy": "Se 100%", "motion": "stretches La–Se"}, {"frequency_cm-1": 144, "symmetry": "Ag", "relative_intensity": null, "raman_active": true, "kinetic_energy": "Se 100%"}, {"frequency_cm-1": 158, "symmetry": "Bu (⊥ b)", "relative_intensity": 42, "raman_active": false, "kinetic_energy": "Se 53%, La 41%", "motion": "stretches La–Se"}, {"frequency_cm-1": 167, "symmetry": "Au (∥ b)", "relative_intensity": 60, "raman_active": false, "kinetic_energy": "Ca 83%, Se 17%", "motion": "stretches Ca–Se"}, {"frequency_cm-1": 178, "symmetry": "Bu (⊥ b)", "relative_intensity": 100, "raman_active": false, "kinetic_energy": "Se 49%, Ca 42%", "motion": "stretches Ca–Se"}, {"frequency_cm-1": 179, "symmetry": "Ag", "relative_intensity": null, "raman_active": true, "kinetic_energy": "Se 100%", "motion": "stretches La–Se"}, {"frequency_cm-1": 184, "symmetry": "Au (∥ b)", "relative_intensity": 48, "raman_active": false, "kinetic_energy": "Ca 63%, Se 34%", "motion": "stretches Ca–Se"}, {"frequency_cm-1": 194, "symmetry": "Bu (⊥ b)", "relative_intensity": 27, "raman_active": false, "kinetic_energy": "Ca 79%, Se 20%", "motion": "stretches Ca–Se"}, {"frequency_cm-1": 211, "symmetry": "Bu (⊥ b)", "relative_intensity": 24, "raman_active": false, "kinetic_energy": "Ca 88%", "motion": "stretches Ca–Se"}, {"frequency_cm-1": 238, "symmetry": "Bu (⊥ b)", "relative_intensity": 19, "raman_active": false, "kinetic_energy": "Ca 87%", "motion": "stretches Ca–Se"}]}, "ground_state": {"method": "r²SCAN+rVV10", "program": "dft", "energy_above_hull_meV_per_atom": 77, "magnetic_order": "none"}, "notes_on_the_results": {"notes": ["The Born charges, as means over directions and each element's atoms, are 1.44 for Ag, 2.44 for Ca, 4.03 for La and −2.59 for Se. A line's dipole needn't follow from the mean Born charges, since their principal values run from 1.87 to 2.83 for Ca and from −3.28 to −2.02 for Se.", "The polar mode at 12 cm⁻¹ is so soft that a small error in the forces would move it far.", "The lowest vibration at Γ, at 12 cm⁻¹, is too near zero to tell whether the crystal would distort."]}, "run_times": {"this_property": ["r²SCAN+rVV10 finite-difference Γ-point phonons with their ground state (8 atoms, 80 k-points): 65 s on 16 vCPUs (Intel Xeon).", "r²SCAN DFPT permittivity and Born charges with their ground state (8 atoms, 80 k-points, further k-points of its own for the field's response): 87 s on 16 vCPUs (Intel Xeon).", "Together these used 41 vCPU-minutes."]}}